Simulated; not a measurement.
{"material": "amorphous SiO₂/largely crystalline HfO₂ with an oxide layer of 50% La and 50% Y", "family": "dipole layers between amorphous silica and largely crystalline hafnia", "design": {"dopant": "Y", "codopant": "La", "share": 50}, "added_cations_1e14_per_cm2": {"La": 3.63, "Y": 3.63}, "method": "Learned potentials made this structure. NEP89 quenched the two films, and PET-MAD relaxed them, and then, with every mass set to 25 u, melted the middle of the stack at 5000 K, held it at 3200 K for 4.5 ps, cooled it to 1400 K in 9 ps and then to 100 K, and relaxed it. r²SCAN at 500 eV (PAW, Γ point, dipole correction) then relaxed it for up to 12 steps, towards 0.12 eV/Å. Atoms tagged 0 stayed where the potentials put them, and those tagged 2 moved as one body. The undoped stacks' and crystalline oxides' values were calculated beforehand in the DFT code, with the same PAW files. A threshold shift is the vacuum step of a blank, which is the same stack with a layer of HfO₂, less this stack's.", "check_against_measurements": "This method missed its check: for six elements, differences between mean shifts were 0.32 V off, where 0.25 was allowed and predicting no change gives 0.44. That supports a large change's direction, and not its size. The other quantities are unchecked. Measured with Y alone, in other stacks: −0.14 V for 0.1 nm of its oxide, and −0.22 V for 0.7 nm (Zheng et al., IEEE Transactions on Electron Devices, 2022).", "limits": "There is no silicon channel, gate metal or fixed charge, and the layer was put at the interface by hand. The potentials have no explicit long-range electrostatics. PET-MAD's energies favour large dipoles more than r²SCAN's do, so it probably exaggerates differences between layers. The slab's free faces can set its gap. The melt's height is fixed by an assumed volume for each oxide, which the added thickness mostly repeats.", "note": "This is one small glass. Its step scatters from glass to glass by 0.6 to 1.2 V, depending on the layer, so only the mean of many is a prediction. A state's shares are as the DFT code divides it among the atoms, and another division would give other shares.", "zero_of_the_shifts": "The blank only adds HfO₂ to HfO₂, which should shift nothing, yet its vacuum step lies 0.26 ± 0.05 V from that of the stack with no layer, for an unknown cause. So the zero of these shifts is unsure by about that much, and those from the blank were mostly more negative than the measured ones.", "threshold_shift_of_all_cells_V": {"mean": -0.47, "standard_error": 0.073, "cells": 127, "mean_from_the_stack_with_no_layer": -0.209}, "r2SCAN": {"vacuum_step_hafnia_less_silica_eV": -1.262, "slab_gap_eV": 4.445, "highest_filled_state_shares": {"Si": 0.01, "O": 0.95, "Hf": 0.01, "Y": 0.03, "La": 0.01}, "lowest_empty_state_shares": {"Si": 0.0, "O": 0.39, "Hf": 0.61, "Y": 0.0, "La": 0.0}, "threshold_shift_V": -1.043, "largest_force_left_eV_per_angstrom": 0.076, "dopants": {"La": {"effective_coordination_number": 5.04, "oxygen_bond_angstrom": 2.427, "share_of_its_oxygens_on_Si": 0.72, "share_of_its_oxygens_on_Hf": 0.28}, "Y": {"effective_coordination_number": 5.05, "oxygen_bond_angstrom": 2.265, "share_of_its_oxygens_on_Si": 0.47, "share_of_its_oxygens_on_Hf": 0.53}}, "Si_O_Si_bridges": 41, "oxygens_on_one_Si": 14, "O_O_bonds": 0}, "structure_from_the_learned_potentials": {"cell_angstrom": [10.5, 10.5, 30.0], "elements": "Si O Si Si Si O O Si O O Si O O O O O Si O Si O O O O Si O Si Si O O O O Si O O O Si Si Si O O O Si Si Si Si O Si O O O O O O Si O O Si O O O O O O O O O Si O O Si O O Hf Hf O O O O Hf O Hf O O O O O O O Hf O O O O Hf Hf O O O Hf Hf O O Hf Hf O O O Hf O O O O O O O Hf Hf O Hf O O O O O O O O Hf O Hf O Hf Hf O O Hf O Hf O Hf O Hf Hf O Y O O La Y O O La O O La O O O Y O Y La O O", "tags": "00010100000110000111010101100011010000111011011010101100001101001110101121222121112211121121222212212221221122112221221111221112121121122122111111111111111111111111", "positions_angstrom": [[4.517, 4.554, 6.46], [3.075, 4.313, 7.153], [4.161, 9.939, 6.477], [5.659, 3.14, 16.112], [8.043, 7.101, 6.542], [4.358, 0.998, 10.465], [4.951, 3.144, 5.803], [3.866, 0.668, 8.958], [1.1, 3.578, 8.82], [8.564, 9.489, 8.908], [5.426, 1.963, 6.82], [7.436, 3.214, 12.134], [9.486, 6.767, 13.205], [9.339, 2.092, 8.548], [1.422, 2.11, 6.712], [8.844, 5.83, 5.946], [1.598, 0.598, 7.293], [4.183, 2.448, 16.634], [3.89, 0.928, 12.026], [7.448, 7.845, 10.605], [9.036, 8.365, 6.604], [2.892, 10.087, 11.942], [6.899, 2.22, 7.386], [2.725, 6.94, 13.621], [2.257, 0.732, 8.771], [6.065, 7.189, 11.082], [8.601, 8.929, 10.431], [7.51, 6.721, 8.04], [4.508, 1.939, 8.174], [8.569, 0.456, 6.651], [10.093, 9.381, 13.314], [10.406, 7.933, 12.534], [5.689, 4.797, 7.566], [2.61, 7.275, 15.254], [2.621, 10.382, 6.257], [6.006, 6.187, 8.339], [9.541, 4.578, 6.661], [8.461, 1.982, 7.166], [4.937, 8.388, 11.038], [5.697, 6.067, 9.918], [9.992, 8.225, 10.982], [9.264, 9.726, 7.441], [3.821, 8.135, 16.089], [4.195, 9.124, 12.26], [1.624, 3.633, 7.267], [9.49, 1.565, 12.732], [8.926, 0.06, 12.905], [5.227, 0.574, 6.005], [6.123, 6.393, 12.444], [0.638, 4.596, 6.402], [3.903, 8.028, 13.357], [5.017, 7.252, 7.618], [8.304, 10.14, 11.476], [9.696, 5.42, 14.129], [9.304, 4.631, 8.295], [4.519, 5.859, 5.468], [5.155, 7.275, 5.991], [0.322, 10.137, 7.486], [9.558, 7.237, 16.154], [7.173, 0.188, 20.51], [6.736, 7.377, 5.608], [5.359, 7.774, 15.793], [4.384, 8.617, 5.57], [4.37, 9.854, 8.116], [9.745, 4.042, 13.232], [9.747, 3.424, 10.75], [9.016, 3.056, 12.164], [8.979, 3.137, 6.145], [5.054, 10.448, 12.839], [10.008, 3.449, 9.18], [2.177, 10.156, 18.872], [1.433, 7.502, 12.79], [3.656, 2.907, 23.011], [1.631, 6.602, 20.391], [8.899, 1.496, 22.526], [3.658, 1.534, 24.486], [1.908, 4.024, 22.709], [7.451, 9.153, 16.831], [0.157, 2.91, 23.007], [7.157, 2.678, 20.847], [5.413, 1.299, 20.383], [1.954, 2.344, 18.686], [5.404, 1.496, 22.525], [3.654, 6.794, 24.456], [6.389, 4.279, 17.067], [0.106, 7.951, 20.899], [8.927, 0.15, 18.687], [1.911, 9.281, 22.697], [5.577, 6.612, 20.431], [8.056, 5.699, 18.518], [7.156, 4.355, 24.53], [10.398, 5.392, 20.392], [3.653, 4.352, 24.532], [0.159, 8.164, 22.978], [5.404, 5.502, 24.095], [8.904, 4.021, 22.715], [0.213, 0.181, 20.49], [3.662, 9.59, 24.516], [8.909, 0.24, 24.103], [0.106, 9.312, 18.996], [5.404, 4.022, 22.719], [0.158, 4.355, 24.524], [7.159, 8.161, 22.982], [3.659, 3.754, 18.467], [0.155, 6.794, 24.449], [5.402, 6.749, 22.503], [3.629, 2.576, 20.807], [8.781, 6.645, 20.307], [5.413, 9.279, 22.7], [1.908, 6.754, 22.499], [3.174, 5.456, 13.285], [2.207, 4.868, 19.516], [7.153, 1.536, 24.487], [0.16, 9.592, 24.516], [0.158, 1.536, 24.476], [8.908, 1.381, 20.336], [3.66, 8.162, 22.979], [7.153, 6.795, 24.458], [6.976, 4.031, 19.194], [3.6, 7.602, 20.639], [8.909, 8.122, 18.913], [8.889, 2.931, 18.88], [8.9, 6.751, 22.5], [7.163, 9.591, 24.521], [7.168, 5.367, 20.777], [1.102, 7.474, 18.698], [6.803, 1.995, 15.905], [1.908, 5.502, 24.088], [2.873, 4.736, 16.902], [7.153, 2.908, 23.012], [0.201, 2.613, 20.868], [7.255, 9.354, 18.955], [8.906, 5.502, 24.09], [0.439, 9.868, 17.011], [7.194, 7.974, 20.853], [5.411, 0.24, 24.104], [1.912, 1.498, 22.524], [0.404, 3.818, 19.242], [8.908, 9.279, 22.698], [1.912, 0.24, 24.101], [5.706, 7.878, 18.877], [2.092, 1.137, 20.449], [3.941, 9.057, 19.118], [5.377, 10.4, 18.623], [7.424, 6.525, 16.608], [3.606, 9.777, 15.885], [8.443, 5.082, 15.134], [5.448, 4.243, 12.528], [9.371, 9.243, 15.734], [0.665, 5.325, 14.819], [0.031, 4.452, 17.41], [5.943, 10.335, 15.461], [3.334, 7.856, 17.596], [5.009, 5.077, 19.318], [2.586, 3.677, 14.806], [3.808, 10.485, 20.709], [5.451, 2.624, 18.888], [0.911, 2.118, 15.712], [1.128, 6.305, 16.803], [3.628, 2.304, 12.746], [2.134, 0.753, 16.862], [9.275, 3.029, 16.174], [8.022, 10.404, 14.228], [5.167, 3.854, 14.738]]}, "structure_after_r2SCAN": {"cell_angstrom": [10.5, 10.5, 30.0], "elements": "Si O Si Si Si O O Si O O Si O O O O O Si O Si O O O O Si O Si Si O O O O Si O O O Si Si Si O O O Si Si Si Si O Si O O O O O O Si O O Si O O O O O O O O O Si O O Si O O Hf Hf O O O O Hf O Hf O O O O O O O Hf O O O O Hf Hf O O O Hf Hf O O Hf Hf O O O Hf O O O O O O O Hf Hf O Hf O O O O O O O O Hf O Hf O Hf Hf O O Hf O Hf O Hf O Hf Hf O Y O O La Y O O La O O La O O O Y O Y La O O", "tags": "00010100000110000111010101100011010000111011011010101100001101001110101121222121112211121121222212212221221122112221221111221112121121122122111111111111111111111111", "positions_angstrom": [[4.517, 4.554, 6.46], [3.075, 4.313, 7.153], [4.161, 9.939, 6.477], [5.442, 3.158, 16.072], [8.043, 7.101, 6.542], [4.358, 0.985, 10.46], [4.951, 3.144, 5.803], [3.866, 0.668, 8.958], [1.1, 3.578, 8.82], [8.564, 9.489, 8.908], [5.426, 1.963, 6.82], [7.323, 3.198, 12.035], [9.332, 6.793, 13.175], [9.339, 2.092, 8.548], [1.422, 2.11, 6.712], [8.844, 5.83, 5.946], [1.598, 0.598, 7.293], [3.958, 2.493, 16.57], [3.813, 0.883, 11.995], [7.378, 7.83, 10.579], [9.036, 8.365, 6.604], [2.812, 10.052, 11.837], [6.899, 2.22, 7.386], [2.566, 6.922, 13.556], [2.257, 0.732, 8.771], [6.005, 7.168, 11.068], [8.52, 8.925, 10.416], [7.51, 6.721, 8.04], [4.508, 1.939, 8.174], [8.569, 0.456, 6.651], [9.949, 9.396, 13.287], [10.273, 7.946, 12.511], [5.689, 4.797, 7.566], [2.412, 7.298, 15.17], [2.621, 10.382, 6.257], [6.006, 6.187, 8.339], [9.541, 4.578, 6.661], [8.461, 1.982, 7.166], [4.868, 8.353, 10.977], [5.667, 6.039, 9.905], [9.906, 8.233, 10.956], [9.264, 9.726, 7.441], [3.573, 8.216, 15.996], [4.089, 9.068, 12.189], [1.624, 3.633, 7.267], [9.388, 1.571, 12.655], [8.796, 0.082, 12.863], [5.227, 0.574, 6.005], [6.041, 6.376, 12.431], [0.638, 4.596, 6.402], [3.771, 7.966, 13.265], [5.017, 7.252, 7.618], [8.173, 10.132, 11.446], [9.519, 5.443, 14.101], [9.304, 4.631, 8.295], [4.519, 5.859, 5.468], [5.155, 7.275, 5.991], [0.322, 10.137, 7.486], [9.36, 7.276, 16.119], [6.894, 0.226, 20.464], [6.736, 7.377, 5.608], [5.116, 7.861, 15.737], [4.384, 8.617, 5.57], [4.37, 9.854, 8.116], [9.564, 4.06, 13.214], [9.711, 3.448, 10.743], [8.904, 3.064, 12.115], [8.979, 3.137, 6.145], [4.941, 10.376, 12.816], [10.008, 3.449, 9.18], [1.898, 10.209, 18.84], [1.295, 7.5, 12.718], [3.364, 2.95, 22.96], [1.347, 6.643, 20.346], [8.608, 1.539, 22.475], [3.366, 1.578, 24.434], [1.617, 4.068, 22.658], [7.228, 9.165, 16.776], [-0.134, 2.953, 22.956], [6.874, 2.718, 20.795], [5.139, 1.332, 20.334], [1.689, 2.393, 18.636], [5.113, 1.539, 22.474], [3.362, 6.838, 24.405], [6.147, 4.308, 17.023], [-0.177, 7.998, 20.849], [8.647, 0.186, 18.656], [1.62, 9.324, 22.646], [5.292, 6.648, 20.379], [7.775, 5.746, 18.484], [6.865, 4.398, 24.479], [10.12, 5.441, 20.337], [3.361, 4.396, 24.48], [-0.132, 8.208, 22.926], [5.113, 5.546, 24.044], [8.613, 4.065, 22.664], [-0.067, 0.23, 20.452], [3.371, 9.634, 24.464], [8.618, 0.283, 24.052], [-0.167, 9.359, 18.963], [5.113, 4.066, 22.668], [-0.133, 4.398, 24.473], [6.868, 8.204, 22.93], [3.393, 3.793, 18.424], [-0.136, 6.838, 24.398], [5.11, 6.793, 22.452], [3.344, 2.623, 20.757], [8.5, 6.688, 20.264], [5.122, 9.322, 22.649], [1.617, 6.798, 22.448], [2.997, 5.431, 13.223], [1.94, 4.924, 19.463], [6.862, 1.58, 24.436], [-0.131, 9.635, 24.464], [-0.133, 1.579, 24.425], [8.629, 1.427, 20.284], [3.369, 8.205, 22.928], [6.862, 6.838, 24.407], [6.701, 4.071, 19.15], [3.318, 7.644, 20.589], [8.642, 8.157, 18.867], [8.621, 2.975, 18.83], [8.609, 6.794, 22.449], [6.872, 9.635, 24.47], [6.885, 5.408, 20.733], [0.862, 7.534, 18.664], [6.588, 2.009, 15.896], [1.616, 5.546, 24.037], [2.648, 4.779, 16.853], [6.862, 2.952, 22.961], [-0.081, 2.66, 20.818], [6.978, 9.384, 18.913], [8.614, 5.546, 24.039], [0.174, 9.933, 16.978], [6.909, 8.016, 20.794], [5.12, 0.284, 24.053], [1.621, 1.541, 22.473], [0.141, 3.87, 19.199], [8.617, 9.323, 22.647], [1.62, 0.284, 24.05], [5.415, 7.912, 18.83], [1.812, 1.184, 20.402], [3.659, 9.098, 19.079], [5.1, 10.432, 18.575], [7.233, 6.582, 16.565], [3.353, 9.845, 15.731], [8.258, 5.121, 15.099], [5.319, 4.229, 12.462], [9.154, 9.275, 15.688], [0.485, 5.36, 14.787], [-0.22, 4.528, 17.382], [5.736, 10.352, 15.406], [3.043, 7.983, 17.497], [4.734, 5.112, 19.274], [2.387, 3.692, 14.764], [3.531, 10.526, 20.667], [5.178, 2.655, 18.841], [0.694, 2.168, 15.681], [0.93, 6.353, 16.771], [3.514, 2.247, 12.717], [1.886, 0.772, 16.808], [9.044, 3.058, 16.144], [7.865, 10.468, 14.17], [4.995, 3.84, 14.667]]}, "run_times": ["melt and quench of 2 cells with the learned potential PET-MAD, 64 runs (164 atoms): 2,555 to 6,030 s each on 4 vCPUs (AMD EPYC, Intel Xeon).", "r²SCAN relaxation, 128 runs (164 atoms): 91 to 1,056 s each on 16 vCPUs (AMD EPYC, Intel Xeon).", "HSE06 single point, 4 runs (164 atoms): 394 to 1,043 s each on 16 vCPUs (AMD EPYC, Intel Xeon)."]}